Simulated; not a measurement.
{"material": "amorphous Ga₀.₈Si₀.₂O₀.₉₇N₀.₄₂ on 4H-SiC", "family": "amorphous insulators on GaN and silicon carbide", "design": {"channel": "4H-SiC", "host": "Ga", "guest": "Si", "share": 0.2, "nitrogen": 0.3}, "what": "one cell of amorphous Ga₀.₈Si₀.₂O₀.₉₇N₀.₄₂", "formula": "Ga42N22O52Si11", "method": "Quenched from the melt with the learned potential PET-MAD, which also gave the vibrations, and relaxed with its cell in r²SCAN (our DFT code). The gap with vibrations is from one snapshot, so its difference from the gap at rest is noisy. A gap is at Γ. It passes over one filled level for every 20 anions, and up to as many empty ones that are spread over fewer than ten atoms. The optical permittivity is from r²SCAN in VASP.", "check_against_measurements": {"summary": "Barriers for holes were compared with 18 photoemission values from three groups, mostly of simple oxides on GaN. A change of insulator within one group's values was 0.63 eV off, against 1.03 eV for predicting no change, but among the metal oxides alone it was hardly better than predicting no change. Barriers for electrons failed the same check (1.6 eV off, no better than no change), and oxynitrides, the interface's own dipole and the other properties are unchecked.", "properties": {"barrier for holes": {"bar": "missed, with an error in a change of 0.63 eV, where 0.5 was allowed and predicting no change gives 1.03", "least_change_taken_as_resolved": "0.65 eV"}}, "failed": {"barrier for electrons": "an error in a change of 1.63 eV, against a bar of 0.50 and 1.60 for predicting no change"}}, "known_limit": "Against 12 measured cases on GaN and SiC, ten of this method's conduction edges were within about 0.8 eV, as often high as low. MgO's was about 3 eV too low, and that of an oxide of Al and Ti 1.5 eV too high. So a change in the barrier for electrons between insulators was no better than predicting none.", "caveats": ["By our own rule, a cell is partly crystallised if its cations' strongest Bragg peak is over half a perfect crystal's. Glassy ones have 0.15 to 0.4 of it, and some lie between.", "The hybrid's gaps of these glasses can miss those of real films by about 2 eV either way. Silica's is 9.9 eV against a measured 8.9 (Afanas'ev and Stesmans, 2000), and MgO's barriers on GaN are 2.3 eV for holes and 0.1 for electrons, against a measured 1.2 and 2.8 (Supardan and colleagues, 2019)."], "quench_ps": 14.7, "partly_crystallised": false, "density_g_cm3": 4.216, "optical_permittivity_zz": 3.426, "gap_ev": {"r2scan": 2.243, "hse06": 3.261, "dielectric_dependent_pbe0": 4.371, "dielectric_dependent_pbe0_with_vibrations": 4.338}, "cations": {"Ga": {"anions_around": 4.119, "median_bond_angstrom": 1.903}, "Si": {"anions_around": 4.0, "median_bond_angstrom": 1.667}}, "largest_force_left_ev_angstrom": 0.048, "structure_from_learned_potential": {"lattice_angstrom": [[11.989, 0.0, 0.0], [0.0, 11.989, 0.0], [0.0, 0.0, 11.989]], "sites_fractional": [["Si", 0.4437, 0.6059, 0.1463], ["O", 0.0222, 0.4414, 0.4848], ["N", 0.3329, 0.2205, 0.2792], ["O", 0.8243, 0.9266, 0.8782], ["N", 0.5399, 0.8693, 0.4567], ["O", 0.9514, 0.4778, 0.2759], ["O", 0.4466, 0.3934, 0.8611], ["Ga", 0.8026, 0.9511, 0.5609], ["N", 0.7877, 0.9204, 0.3833], ["Si", 0.9149, 0.9164, 0.9771], ["O", 0.9135, 0.8349, 0.5624], ["N", 0.2703, 0.0979, 0.8985], ["N", 0.2061, 0.6932, 0.9783], ["N", 0.1981, 0.2501, 0.5236], ["Ga", 0.9837, 0.7103, 0.6271], ["O", 0.0043, 0.013, 0.9935], ["Ga", 0.0946, 0.5309, 0.7947], ["Ga", 0.2348, 0.3059, 0.3799], ["Si", 0.4339, 0.3932, 0.9928], ["Si", 0.6078, 0.8133, 0.5735], ["O", 0.7831, 0.4719, 0.1115], ["Ga", 0.0036, 0.5663, 0.3929], ["Ga", 0.0995, 0.5925, 0.0523], ["Ga", 0.1095, 0.7694, 0.8644], ["Ga", 0.7638, 0.3202, 0.7665], ["Si", 0.4971, 0.7794, 0.9516], ["Ga", 0.0396, 0.3802, 0.2019], ["O", 0.9632, 0.0543, 0.2593], ["O", 0.9682, 0.3111, 0.0934], ["Ga", 0.641, 0.4487, 0.1472], ["Ga", 0.9672, 0.1954, 0.3502], ["Ga", 0.896, 0.6572, 0.9744], ["Si", 0.7732, 0.5956, 0.7396], ["O", 0.4511, 0.1427, 0.512], ["Si", 0.7855, 0.2137, 0.5285], ["Si", 0.227, 0.5446, 0.2614], ["Ga", 0.5768, 0.0401, 0.175], ["N", 0.6383, 0.8986, 0.1916], ["O", 0.4248, 0.9936, 0.2783], ["O", 0.25, 0.5009, 0.8281], ["Ga", 0.442, 0.2374, 0.1573], ["N", 0.6912, 0.8891, 0.6592], ["Ga", 0.1466, 0.7562, 0.4013], ["N", 0.4081, 0.8865, 0.9314], ["Si", 0.3919, 0.5138, 0.534], ["O", 0.3298, 0.6223, 0.2248], ["Ga", 0.8557, 0.5786, 0.1975], ["N", 0.4012, 0.5198, 0.0398], ["O", 0.5368, 0.3439, 0.074], ["N", 0.0452, 0.4076, 0.7013], ["Ga", 0.1551, 0.0043, 0.0006], ["Ga", 0.9224, 0.4439, 0.6052], ["O", 0.6519, 0.2316, 0.5127], ["Ga", 0.5065, 0.6476, 0.7223], ["Ga", 0.1926, 0.1635, 0.2262], ["N", 0.247, 0.0363, 0.6218], ["O", 0.6386, 0.2435, 0.7514], ["N", 0.4525, 0.7345, 0.0806], ["O", 0.1325, 0.6303, 0.3089], ["Ga", 0.4319, 0.1235, 0.3649], ["O", 0.5503, 0.1671, 0.2711], ["O", 0.8335, 0.3143, 0.6156], ["Ga", 0.3247, 0.1723, 0.5952], ["Ga", 0.6411, 0.8712, 0.3434], ["O", 0.6956, 0.5076, 0.4546], ["O", 0.7679, 0.4723, 0.7873], ["O", 0.8412, 0.9089, 0.0953], ["O", 0.8238, 0.0984, 0.5871], ["Ga", 0.1482, 0.3964, 0.5769], ["Ga", 0.2201, 0.2308, 0.9671], ["Si", 0.051, 0.9903, 0.3445], ["O", 0.6558, 0.6597, 0.7279], ["O", 0.3759, 0.6353, 0.4768], ["O", 0.0687, 0.6697, 0.5025], ["O", 0.4802, 0.1053, 0.0685], ["Ga", 0.31, 0.8024, 0.0377], ["O", 0.067, 0.1334, 0.7195], ["O", 0.2509, 0.4533, 0.354], ["Ga", 0.7039, 0.2261, 0.2988], ["O", 0.1622, 0.4847, 0.1527], ["Ga", 0.3604, 0.4159, 0.7337], ["O", 0.2354, 0.9104, 0.1175], ["O", 0.286, 0.823, 0.3826], ["Ga", 0.2923, 0.9255, 0.2637], ["O", 0.9794, 0.7954, 0.9568], ["O", 0.7731, 0.6821, 0.0731], ["O", 0.6443, 0.3626, 0.2778], ["Ga", 0.7077, 0.8162, 0.0807], ["O", 0.4888, 0.7675, 0.6288], ["Ga", 0.0263, 0.2674, 0.7763], ["O", 0.4105, 0.2673, 0.6824], ["N", 0.8602, 0.6515, 0.3735], ["Ga", 0.5521, 0.2352, 0.6266], ["N", 0.2815, 0.4626, 0.6018], ["O", 0.4636, 0.4326, 0.4528], ["Ga", 0.1185, 0.1148, 0.5707], ["O", 0.7299, 0.113, 0.1912], ["O", 0.4514, 0.6774, 0.8622], ["N", 0.0047, 0.5307, 0.934], ["O", 0.3411, 0.2982, 0.0371], ["O", 0.1702, 0.1386, 0.0833], ["N", 0.8493, 0.5911, 0.6098], ["O", 0.108, 0.307, 0.9034], ["O", 0.6306, 0.8086, 0.9331], ["O", 0.1611, 0.9133, 0.8628], ["Ga", 0.576, 0.4778, 0.3617], ["Ga", 0.8984, 0.805, 0.4013], ["N", 0.0956, 0.2666, 0.2968], ["Ga", 0.3217, 0.5922, 0.9271], ["Ga", 0.8166, 0.9921, 0.2322], ["O", 0.9744, 0.6472, 0.1218], ["Ga", 0.2044, 0.0317, 0.7689], ["O", 0.8283, 0.6897, 0.8252], ["N", 0.8278, 0.2279, 0.3943], ["N", 0.5516, 0.5564, 0.2226], ["Ga", 0.4007, 0.0347, 0.9553], ["O", 0.4703, 0.5191, 0.6553], ["O", 0.1791, 0.0268, 0.3062], ["Si", 0.7683, 0.6146, 0.4824], ["N", 0.0386, 0.8548, 0.3516], ["Ga", 0.9629, 0.3792, 0.9635], ["Ga", 0.7356, 0.8303, 0.8004], ["O", 0.6856, 0.7188, 0.5077], ["N", 0.077, 0.6804, 0.7447], ["Ga", 0.4143, 0.7785, 0.4655], ["O", 0.0262, 0.0743, 0.4532], ["O", 0.8899, 0.2904, 0.8528]]}, "structure_after_r2scan": {"lattice_angstrom": [[11.94, -0.01, -0.169], [-0.01, 12.131, 0.053], [-0.169, 0.053, 11.906]], "sites_fractional": [["Si", 0.4445, 0.605, 0.1479], ["O", 0.0209, 0.4439, 0.4839], ["N", 0.3318, 0.2198, 0.2833], ["O", 0.8232, 0.9264, 0.8756], ["N", 0.5391, 0.8629, 0.4522], ["O", 0.9506, 0.4811, 0.2739], ["O", 0.4443, 0.3883, 0.8655], ["Ga", 0.8024, 0.9507, 0.5587], ["N", 0.7864, 0.9216, 0.3838], ["Si", 0.9156, 0.9164, 0.9765], ["O", 0.9157, 0.8359, 0.5626], ["N", 0.2683, 0.0968, 0.9007], ["N", 0.2075, 0.6929, 0.9803], ["N", 0.1961, 0.2515, 0.5257], ["Ga", 0.9847, 0.7104, 0.6264], ["O", 0.0051, 0.0122, 0.9925], ["Ga", 0.0946, 0.5315, 0.7948], ["Ga", 0.235, 0.3061, 0.3815], ["Si", 0.4305, 0.3933, 0.9971], ["Si", 0.6086, 0.8076, 0.5701], ["O", 0.778, 0.4762, 0.1116], ["Ga", 0.0031, 0.5682, 0.3919], ["Ga", 0.1016, 0.5919, 0.0527], ["Ga", 0.1097, 0.7698, 0.8663], ["Ga", 0.7652, 0.3232, 0.7619], ["Si", 0.4962, 0.7799, 0.9518], ["Ga", 0.0364, 0.3823, 0.2036], ["O", 0.9603, 0.0544, 0.2569], ["O", 0.9645, 0.3136, 0.0931], ["Ga", 0.639, 0.4477, 0.1524], ["Ga", 0.968, 0.1927, 0.3466], ["Ga", 0.8975, 0.6588, 0.9749], ["Si", 0.7743, 0.5958, 0.7379], ["O", 0.4504, 0.1435, 0.5159], ["Si", 0.7881, 0.2128, 0.5273], ["Si", 0.2288, 0.5441, 0.2634], ["Ga", 0.5799, 0.0454, 0.1737], ["N", 0.6426, 0.9046, 0.1887], ["O", 0.4232, 0.9934, 0.2818], ["O", 0.2508, 0.5026, 0.8264], ["Ga", 0.4389, 0.2376, 0.1617], ["N", 0.6934, 0.8838, 0.6546], ["Ga", 0.1441, 0.7556, 0.3982], ["N", 0.4068, 0.8864, 0.935], ["Si", 0.3936, 0.5098, 0.5344], ["O", 0.3294, 0.6216, 0.2227], ["Ga", 0.8536, 0.5829, 0.1947], ["N", 0.4029, 0.5208, 0.0391], ["O", 0.5333, 0.3436, 0.0813], ["N", 0.046, 0.4087, 0.7012], ["Ga", 0.1561, 0.0027, 0.002], ["Ga", 0.9219, 0.4451, 0.6029], ["O", 0.6539, 0.2313, 0.5028], ["Ga", 0.5056, 0.6476, 0.723], ["Ga", 0.1902, 0.164, 0.2279], ["N", 0.2466, 0.0384, 0.6235], ["O", 0.6397, 0.2497, 0.7386], ["N", 0.4557, 0.7326, 0.0819], ["O", 0.1349, 0.6282, 0.3108], ["Ga", 0.4314, 0.121, 0.3673], ["O", 0.5494, 0.1646, 0.2754], ["O", 0.8366, 0.3134, 0.6138], ["Ga", 0.3242, 0.1732, 0.5995], ["Ga", 0.639, 0.872, 0.3411], ["O", 0.7004, 0.5052, 0.4575], ["O", 0.77, 0.4732, 0.7847], ["O", 0.8422, 0.9099, 0.0937], ["O", 0.8222, 0.0968, 0.587], ["Ga", 0.1472, 0.3964, 0.5775], ["Ga", 0.2198, 0.2279, 0.9685], ["Si", 0.0497, 0.9897, 0.3433], ["O", 0.6558, 0.6586, 0.7235], ["O", 0.3822, 0.6279, 0.47], ["O", 0.0682, 0.6719, 0.5018], ["O", 0.4767, 0.1078, 0.0706], ["Ga", 0.3116, 0.8012, 0.0409], ["O", 0.0665, 0.1368, 0.7189], ["O", 0.2569, 0.4516, 0.3548], ["Ga", 0.7012, 0.2254, 0.3054], ["O", 0.1615, 0.4839, 0.1551], ["Ga", 0.3615, 0.4164, 0.7349], ["O", 0.2365, 0.9082, 0.1186], ["O", 0.2844, 0.8206, 0.3833], ["Ga", 0.2903, 0.9265, 0.267], ["O", 0.9799, 0.7968, 0.9572], ["O", 0.7752, 0.6868, 0.0747], ["O", 0.6431, 0.3612, 0.2829], ["Ga", 0.7085, 0.8193, 0.0785], ["O", 0.4883, 0.7642, 0.6246], ["Ga", 0.026, 0.2689, 0.7752], ["O", 0.4121, 0.2715, 0.68], ["N", 0.8592, 0.6533, 0.3719], ["Ga", 0.5499, 0.2414, 0.6133], ["N", 0.2814, 0.4625, 0.6001], ["O", 0.4697, 0.426, 0.4621], ["Ga", 0.1172, 0.1179, 0.5712], ["O", 0.7283, 0.1162, 0.193], ["O", 0.4496, 0.6807, 0.8608], ["N", 0.0054, 0.5309, 0.9333], ["O", 0.3368, 0.3006, 0.0421], ["O", 0.1713, 0.1361, 0.0841], ["N", 0.8517, 0.5928, 0.6101], ["O", 0.1085, 0.3074, 0.9051], ["O", 0.63, 0.8085, 0.9309], ["O", 0.1597, 0.9131, 0.863], ["Ga", 0.5767, 0.4742, 0.3666], ["Ga", 0.8974, 0.806, 0.402], ["N", 0.0951, 0.2667, 0.2961], ["Ga", 0.3209, 0.5943, 0.926], ["Ga", 0.8128, 0.9922, 0.2303], ["O", 0.977, 0.6462, 0.1209], ["Ga", 0.2033, 0.0303, 0.7699], ["O", 0.8282, 0.6892, 0.8259], ["N", 0.8324, 0.2285, 0.3945], ["N", 0.5514, 0.5541, 0.2283], ["Ga", 0.3986, 0.0324, 0.9588], ["O", 0.4706, 0.5188, 0.6594], ["O", 0.1775, 0.0264, 0.3062], ["Si", 0.7699, 0.6147, 0.4804], ["N", 0.0363, 0.8554, 0.3482], ["Ga", 0.966, 0.3802, 0.9613], ["Ga", 0.7359, 0.8288, 0.7984], ["O", 0.6848, 0.7154, 0.5034], ["N", 0.0787, 0.6807, 0.7463], ["Ga", 0.4147, 0.7717, 0.4632], ["O", 0.0269, 0.0717, 0.4519], ["O", 0.8908, 0.2913, 0.851]]}, "run_times": ["r²SCAN and HSE06 on the channel's crystal in our DFT code (8 atoms): 8 s on 16 vCPUs (Intel Xeon).", "melt, quench and vibrations of the glass with PET-MAD, 6 runs (127 atoms): 2,746 to 3,170 s each on 4 vCPUs (AMD EPYC).", "r²SCAN relaxation of the glass in our DFT code, 6 runs (127 atoms): 212 to 664 s each on 16 vCPUs (Intel Xeon).", "levels of the glass in our DFT code, once with HSE06 and twice with dielectric-dependent PBE0, 6 runs (127 atoms): 625 to 911 s each on 16 vCPUs (Intel Xeon).", "melt and quench of the insulator on the channel with PET-MAD, 10 runs (298 atoms): 1,066 to 2,750 s each on 16 vCPUs (AMD EPYC, Intel Xeon).", "r²SCAN relaxation of the stack in our DFT code, 10 runs (394 atoms): 222 to 435 s each on 16 vCPUs (Intel Xeon)."]}